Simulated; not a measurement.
{"formula": "PbS", "space_group": "Fm-3m", "property": "the elastic constants, and the bulk, shear and Young's moduli", "method": {"name": "small strains, starting from the crystal as relaxed in rev-vdW-DF2", "program": "VASP 6.6.1", "run_in": "rev-vdW-DF2", "as_run": ["VASP strained the relaxed crystal, in rev-vdW-DF2."], "in_general": "The cell is strained slightly along each independent direction, its atoms are relaxed, and the elastic constants are read from the stresses, in the ground state's own method and magnetic order. The moduli are Hill's means for a dense polycrystal at 0 K. They say how a perfect crystal gives at first, and nothing of when it yields or breaks. Our DFT code, VASP or ABINIT gives the forces and stresses, and our own scripts fit the constants to them. Outside our DFT code they also relax the atoms, and they correct VASP's stress for its cutoff."}, "notes": ["VASP strained the relaxed crystal, in rev-vdW-DF2."], "caution": "Some of these results are doubtful; see the notes after them.", "values": {"bulk_modulus_in_GPa": 57, "shear_modulus_in_GPa": 32, "Young's_modulus_in_GPa": 80}, "structure": {"cell": {"a": 5.965}, "sites": [["Pb", "4a", 0, 0, 0], ["S", "4b", 0.5, 0.5, 0.5]], "relaxed_in": "rev-vdW-DF2", "starting_structure": "a measured one from the Crystallography Open Database"}, "notes_on_the_results": {"notes": ["Elastic constants in GPa (atoms relaxed under strains of about 1%): C₁₁ = 140, C₁₂ = 14.9, C₄₄ = 19.2.", "A polycrystal, by Hill's mean: bulk modulus 56.7 GPa, shear modulus 31.6 GPa, Young's modulus 80.0 GPa, Poisson's ratio 0.26. The crystal is so anisotropic that the mean is only a rough guide, since Reuss's and Voigt's bounds put the shear modulus between 26.6 and 36.6 GPa."]}, "run_times": {"this_calculation": ["The learned potential PET-OMat, finite-difference Hessian to precondition DFT's relaxation, 2 runs (2 atoms): 1 s each on 4 vCPUs (AMD EPYC).", "VASP, rev-vdW-DF2 relaxation in a fixed cell for the elastic constants, 2 runs (2 atoms, 1,024 k-points, 1 step): 32 to 51 s each on 16 vCPUs (AMD EPYC).", "Together these used 22 vCPU-minutes."]}}